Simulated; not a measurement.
{"formula": "YFe4Si2", "space_group": "Pnnm", "property": "vacancy", "of": {"defect": "Fe vacancy", "site": ["Fe", "4g", 0.4434, 0.1518, 0], "charge": 0}, "method": {"name": "r²SCAN supercell, relaxed in a fixed cell", "program": "dft", "known_error": "In 25 pure metals the vacancy's energy was 0.3 eV from the measured one on average and up to 1.1 eV off; no alloy or metallic compound was checked, and of magnetic compounds only two oxides, whose O vacancies were 0.3 and 0.9 eV too high."}, "notes": ["It is in a ferromagnetic supercell of 56 atoms that repeats every 10.0 Å.", "An element's sites are numbered in the order in which the structure lists them.", "The remaining notes are on the crystal's structure and ground state.", "r²SCAN puts the magnetic metals Cr, Fe and Co too low in energy beside many of their compounds, so one that has been made can seem unstable, most of all where that element is among its competing phases.", "r²SCAN can give a metal moments that are too large, or that the real one lacks, and can choose the wrong order."], "caution": "Some of these results are doubtful; see the notes after them.", "structure": {"cell": {"a": 6.528, "b": 7.627, "c": 4.002}, "sites": [["Y", "2a", 0, 0, 0], ["Fe", "4g", 0.1472, 0.3772, 0], ["Fe", "4g", 0.4434, 0.1518, 0], ["Si", "4g", 0.2451, 0.6845, 0]], "relaxed_in": "r²SCAN", "starting_structure": "a calculated one from the Materials Project"}, "values": {"formation_energy_with_its_atom_put_in_its_element_eV": 1.61, "the_same_with_no_atom_moved_eV": 1.76, "element_as": "ferromagnetic bcc Fe (space group Im-3m)", "change_of_net_moment_muB": -1.6}, "ground_state": {"method": "r²SCAN", "program": "dft", "energy_above_hull_meV_per_atom": 31, "magnetic_order": "ferromagnetic", "kind_of_order_is_decided_in_this_method": false}, "notes_on_the_results": {"notes": ["Of the sites that DFT relaxed, the cheapest is Fe2.", "Relaxing moves the nearest atoms: 3 Si by 0.04 Å inwards; 4 Fe by up to 0.13 Å inwards.", "A learned potential (PET-OMat) gave DFT its first guesses, and found no other low minimum by pushing the atoms around this vacancy. Also relaxed: Fe1, 0.11 eV higher (its largest move is Fe's 0.15 Å).", "The crystal lies above a mixture that has elemental Fe, so Fe's chemical potential in it may be above the element's, which would raise the energy by as much.", "The remaining notes are on the crystal's structure and ground state.", "The crystal's relaxation began in space group P4_2/mnm with 14 atoms in the primitive cell, and didn't keep that symmetry."]}, "run_times": {"this_property": ["The learned potential PET-OMat, relaxations of a supercell with a vacancy (55 atoms, 2 defect positions): 28 s on 16 vCPUs (Intel Xeon).", "r²SCAN relaxation in a fixed cell, 3 runs (3×3×3 k-mesh, spin-polarised, 4 steps): from 59 s (55 atoms) to 1.8 min (56 atoms) on 16 vCPUs, summing to 4.5 min.", "r²SCAN single point, 5 runs (spin-polarised): from 21 s (14 atoms, 864 k-points) to 10 min (55 atoms, 6×6×6 k-mesh) on 16 vCPUs, summing to 24 min.", "r²SCAN single point (14 atoms, 108 k-points, spin-polarised): 35 s on 4 vCPUs (AMD EPYC).", "Together these used 7.7 vCPU-hours.", "Its runs, timed or not, include those on the perfect crystal, but not any shared ones behind its element's energy."]}}